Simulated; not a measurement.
{"material": "ZnO with Mg on 25% of the cation sites, with the dopants filling whole columns along c, stress-free", "series": ["ZnO with 12 Mg on cation sites, in a cell of 48 formula units, stress-free: the dopants' arrangement changes", "ZnO with n Mg on cation sites, in a cell of 48 formula units, with the dopants filling whole columns along c, stress-free: the number n changes"], "method": "Plane-wave PAW DFT in our DFT code, with static nuclei, in a neutral periodic cell of 48 formula units, Zn36Mg12O48. Structures were searched with the learned potential PET-MAD, which also proposed the steps, and relaxed on r²SCAN+rVV10's forces at the k-point (¼, ¼, ¼). Values in r²SCAN, PBEsol and LDA are each relaxed again in that functional, on its own lattice, and HSE06's are single points on the r²SCAN+rVV10 structures. Energies, gaps and charges are taken on four k-points that include Γ, after a search for lower electronic states, which also tries spin in the main method, and in the others if the gap is narrow. A gap is between the last filled and the first empty level there, a defect's included. The smooth cutoff is centred at 570 eV, or 510 eV in HSE06. The cell's size and c/a are free, and it keeps its hexagonal shape. Coordinations are Hoppe's effective ones, with their weighted bond lengths. The dopants' and vacancies' sites aren't searched again in the reversed state, so it can differ in energy. Uniform reversal is a climbing elastic band on which the columns of atoms along c are held in step. The atoms are otherwise free. A barrier is its top over the starting state. That top wasn't tested for a second unstable direction, so a lower way may lie beside it. The polarisation is half the charge that a reversal moves along c, by Berry phases. Those phases, and the images' and the reversed state's energies, are at (¼, ¼, ¼). The steepest slope is the field along c at which the band's own path would run downhill throughout. Nothing is relaxed in a field, so it only estimates the intrinsic coercive field. Real films switch by nuclei and moving walls, at lower fields. The free path holds no atoms, and its barrier depends on the cell's size. It was searched with PET-MAD, on which its way between the saddles rests. The other methods have only the saddle that is highest in the main one.", "known_errors": ["The checks against measurements give mean differences, for r²SCAN+rVV10 unless another method is named. Our marks were set beforehand. A value's is in brackets, and changes between compositions or stresses have to be within 50% of their size, with 80% going the right way.", "The polarisation, against the remanent one of AlScN, AlBN, AlYN, AlGdN, GaScN and ZnMgO films: 7% off on 15 values (mark 10%); the changes are 37% off; 6 of 6 go the right way. This met our marks.", "The steepest slope of a uniform reversal's energy against its polarisation, in stress-free cells, against alloy films' coercive fields: 4.0 times as large on 9 values (mark 50%). This missed our marks. In clamped AlScN it's 6 times. Films switch by nuclei and moving walls.", "That slope's relative changes, against those of coercive fields: the changes are 39% off; 12 of 14 go the right way. This met our marks.", "Barriers have no measured values. Other dopants weren't checked, nor the effects of vacancies.", "VASP's r²SCAN+rVV10 differs by 1% on 6 barriers (of 228 meV per formula unit on average).", "In undoped crystals, on 24 barriers (of 409 meV per formula unit on average), the differences from the RPA are 3% for r²SCAN+rVV10, 4% for r²SCAN, 8% for PBEsol, 4% for LDA and 2% for HSE06.", "The free path is searched twice, the second time harder, and the lower sound one is kept. ", "Our DFT code warns that the Berry phases' mesh is coarse, but 2×2×4 k-points changed 7 polarisations by 0.2% at most.", "Another quasi-random arrangement of the dopants changed 12 uniform barriers by 4% on average, and 19 meV per formula unit at most."], "starting_state": {"r²SCAN+rVV10": {"a_A": 3.235, "c_A": 5.169, "c_over_a": 1.598, "mean_u": 0.3821, "least_and_most_buckling_of_a_column_A": [0.6, 0.62], "volume_per_cation_site_A3": 23.43, "by_element": {"Zn": {"coordination": 4.0, "bond_A": 1.969, "bader_charge_e": 1.28}, "Mg": {"coordination": 4.0, "bond_A": 1.961, "bader_charge_e": 1.74}, "O": {"coordination": 4.0, "bond_A": 1.967, "bader_charge_e": -1.39}}}, "gap_eV": {"r²SCAN+rVV10": 1.8, "HSE06": 3.12}}, "uniform_reversal": {"by the layered hexagonal structure": {"motion": "Each buckled layer flattens, and buckles the other way.", "barrier_meV_per_formula_unit": {"r²SCAN+rVV10": 68.4, "r²SCAN": 77.7, "PBEsol": 77.7, "LDA": 76.3, "HSE06": 88.5}, "polarisation_uC_per_cm2": {"r²SCAN+rVV10": 83.4, "r²SCAN": 82.9, "PBEsol": 83.5, "LDA": 85.8}, "steepest_slope_as_a_field_there_and_back_MV_per_cm": {"r²SCAN+rVV10": [14.6, 14.6], "r²SCAN": [15.8, 15.8], "PBEsol": [16.0, 16.0], "LDA": [16.2, 16.0]}, "reversed_state's_energy_meV_per_formula_unit": {"r²SCAN+rVV10": 0.0, "r²SCAN": 0.0, "PBEsol": 0.0, "LDA": 0.0}, "r²SCAN+rVV10": {"anions'_mean_travel_against_the_cations_A": 1.219, "effective_charge_of_an_anion_over_that_travel_e": -2.0, "images": {"charge_switched_uC_per_cm2": [0.0, 6.6, 14.3, 24.0, 37.3, 54.4, 82.4, 112.4, 129.5, 142.7, 152.4, 160.1, 166.7], "energy_meV_per_formula_unit": [0.0, 6.5, 22.2, 42.0, 60.9, 68.6, 61.4, 68.6, 60.9, 42.1, 22.1, 6.5, 0.0], "largest_force_left_eV_per_A": 0.03}}, "top": {"r²SCAN+rVV10": {"a_A": 3.398, "c_A": 4.504, "c_over_a": 1.325, "mean_u": 0.4638, "least_and_most_buckling_of_a_column_A": [0.16, 0.17], "volume_per_cation_site_A3": 22.52, "by_element": {"Zn": {"coordination": 4.2, "bond_A": 2.005, "bader_charge_e": 1.3}, "Mg": {"coordination": 4.2, "bond_A": 2.0, "bader_charge_e": 1.74}, "O": {"coordination": 4.2, "bond_A": 2.004, "bader_charge_e": -1.41}}}, "gap_eV": {"r²SCAN+rVV10": 1.88, "HSE06": 3.15}}}}, "lowest_free_path_found": {"search": "PET-MAD relaxed 10 paths, towards 1 reversed state. The one that was kept, by its r²SCAN+rVV10 top, began as the route by the layered hexagonal structure, taken by single columns. It has 20 high summits in PET-MAD, of which r²SCAN+rVV10 refined 1.", "barrier_meV_per_formula_unit": {"r²SCAN+rVV10": 61.6, "r²SCAN": 57.2, "PBEsol": 55.3, "LDA": 61.6, "HSE06": 51.9}, "r²SCAN+rVV10": {"barrier_eV_per_cell": 2.96, "barrier_over_the_lowest_uniform_one": 0.9, "columns_at_the_top": {"under a fifth of the way": 10, "on their way": 1, "over four fifths of the way": 13}}, "top": {"r²SCAN+rVV10": {"a_A": 3.261, "c_A": 5.186, "c_over_a": 1.59, "mean_u": 0.5166, "least_and_most_buckling_of_a_column_A": [-0.62, 0.62], "volume_per_cation_site_A3": 23.88, "by_element": {"Zn": {"coordination": 3.9, "bond_A": 1.965, "bader_charge_e": 1.28}, "Mg": {"coordination": 4.0, "bond_A": 1.96, "bader_charge_e": 1.74}, "O": {"coordination": 3.9, "bond_A": 1.964, "bader_charge_e": -1.4}}}, "gap_eV": {"r²SCAN+rVV10": 1.8, "HSE06": 3.13}}}, "changes": {"from": "ZnO with Mg on 25% of the cation sites, stress-free", "the barrier to uniform reversal by the layered hexagonal structure, in meV per formula unit": {"r²SCAN+rVV10": 4.5, "r²SCAN": 4.2, "PBEsol": 3.5, "LDA": 4.2, "HSE06": 4.1, "methods_agree_on_the_sign": "yes"}, "the barrier on the lowest free path found, in meV per formula unit": {"r²SCAN+rVV10": -0.2, "r²SCAN": -0.5, "PBEsol": -0.7, "LDA": -0.9, "HSE06": -1.1, "methods_agree_on_the_sign": "too close to tell"}, "the polarisation that reverses by the layered hexagonal structure, in μC/cm²": {"r²SCAN+rVV10": 0.1, "r²SCAN": 0.0, "PBEsol": 0.1, "LDA": -0.1, "methods_agree_on_the_sign": "too close to tell"}}, "r²SCAN+rVV10_structure_at_the_top_by_the_layered_hexagonal_structure": {"cell_A": [[10.195, 0.0, 0.0], [0.0, 11.772, 0.0], [0.0, 0.0, 9.007]], "fractional_positions": {"Zn": "0.9999 0.0000 0.9793; 0.1666 0.2507 0.9794; 0.9995 0.1672 0.2294; 0.1671 0.4179 0.2295; 0.9999 0.0000 0.4793; 0.1666 0.2507 0.4794; 0.9995 0.1672 0.7294; 0.1671 0.4179 0.7295; 0.0007 0.4997 0.9798; 0.1656 0.7517 0.9796; 0.0004 0.6671 0.2293; 0.1652 0.9170 0.2297; 0.0007 0.4997 0.4798; 0.1656 0.7517 0.4796; 0.0004 0.6671 0.7293; 0.1652 0.9170 0.7297; 0.5001 0.2491 0.9797; 0.3336 0.1675 0.2297; 0.5001 0.2491 0.4797; 0.3336 0.1675 0.7297; 0.4996 0.7510 0.9799; 0.5005 0.9155 0.2296; 0.4996 0.7510 0.4799; 0.5005 0.9155 0.7296; 0.6668 0.9986 0.9794; 0.8331 0.2485 0.9798; 0.6670 0.1652 0.2293; 0.6668 0.9986 0.4794; 0.8331 0.2485 0.4798; 0.6670 0.1652 0.7293; 0.6665 0.4993 0.9803; 0.8342 0.7500 0.9798; 0.8342 0.9158 0.2293; 0.6665 0.4993 0.4803; 0.8342 0.7500 0.4798; 0.8342 0.9158 0.7293", "Mg": "0.3332 0.0006 0.9795; 0.5013 0.4159 0.2296; 0.3332 0.0006 0.4795; 0.5013 0.4159 0.7296; 0.3325 0.5000 0.9800; 0.3325 0.6684 0.2296; 0.3325 0.5000 0.4800; 0.3325 0.6684 0.7296; 0.8331 0.4167 0.2294; 0.8331 0.4167 0.7294; 0.6668 0.6664 0.2293; 0.6668 0.6664 0.7293", "O": "0.9995 0.0007 0.2113; 0.1666 0.2507 0.2115; 0.0003 0.1667 0.4613; 0.1670 0.4171 0.4616; 0.9995 0.0007 0.7113; 0.1666 0.2507 0.7115; 0.0003 0.1667 0.9613; 0.1670 0.4171 0.9616; 0.9997 0.5001 0.2117; 0.1664 0.7509 0.2115; 0.0003 0.6664 0.4613; 0.1668 0.9177 0.4615; 0.9997 0.5001 0.7117; 0.1664 0.7509 0.7115; 0.0003 0.6664 0.9613; 0.1668 0.9177 0.9615; 0.3333 0.0001 0.2111; 0.5008 0.2497 0.2117; 0.3330 0.1668 0.4616; 0.4990 0.4165 0.4614; 0.3333 0.0001 0.7111; 0.5008 0.2497 0.7117; 0.3330 0.1668 0.9616; 0.4990 0.4165 0.9614; 0.3350 0.5012 0.2116; 0.5000 0.7492 0.2119; 0.3325 0.6667 0.4614; 0.4992 0.9171 0.4615; 0.3350 0.5012 0.7116; 0.5000 0.7492 0.7119; 0.3325 0.6667 0.9614; 0.4992 0.9171 0.9615; 0.6671 0.9987 0.2114; 0.8328 0.2501 0.2116; 0.6666 0.1655 0.4614; 0.8335 0.4160 0.4611; 0.6671 0.9987 0.7114; 0.8328 0.2501 0.7116; 0.6666 0.1655 0.9614; 0.8335 0.4160 0.9611; 0.6669 0.4999 0.2122; 0.8332 0.7495 0.2116; 0.6666 0.6666 0.4612; 0.8338 0.9163 0.4612; 0.6669 0.4999 0.7122; 0.8332 0.7495 0.7116; 0.6666 0.6666 0.9612; 0.8338 0.9163 0.9612"}}, "run_times": ["one route's r²SCAN+rVV10 relaxations and elastic bands in our DFT code, with starts and steps from PET-MAD (96 atoms): 577 s on 8 vCPUs (Intel Xeon).", "a search for paths with PET-MAD, and its r²SCAN+rVV10 saddles in our DFT code, 2 runs (96 atoms): 1,570 to 4,096 s each on 16 vCPUs (AMD EPYC, Intel Xeon).", "r²SCAN+rVV10 single points in our DFT code, with a search for lower electronic states and Bader charges (96 atoms): 918 s on 8 vCPUs (Intel Xeon).", "the phases, bands and saddle relaxed again in r²SCAN, in our DFT code, with steps from PET-MAD (96 atoms): 840 s on 8 vCPUs (Intel Xeon).", "r²SCAN single points in our DFT code, with a search for lower electronic states (96 atoms): 199 s on 8 vCPUs (Intel Xeon).", "the phases, bands and saddle relaxed again in PBEsol, in our DFT code, with steps from PET-MAD (96 atoms): 1,970 s on 8 vCPUs (Intel Xeon).", "PBEsol single points in our DFT code, with a search for lower electronic states (96 atoms): 249 s on 8 vCPUs (Intel Xeon).", "the phases, bands and saddle relaxed again in LDA, in our DFT code, with steps from PET-MAD (96 atoms): 796 s on 8 vCPUs (Intel Xeon).", "LDA single points in our DFT code, with a search for lower electronic states (96 atoms): 454 s on 8 vCPUs (Intel Xeon).", "HSE06 single points in our DFT code, with a search for lower electronic states (96 atoms): 3,151 s on 16 vCPUs (Intel Xeon).", "r²SCAN+rVV10 single points in our DFT code, with a search for lower electronic states and Berry phases (96 atoms): 328 s on 8 vCPUs (Intel Xeon).", "r²SCAN single points in our DFT code, with a search for lower electronic states and Berry phases (96 atoms): 497 s on 8 vCPUs (Intel Xeon).", "PBEsol single points in our DFT code, with a search for lower electronic states and Berry phases (96 atoms): 382 s on 8 vCPUs (Intel Xeon).", "LDA single points in our DFT code, with a search for lower electronic states and Berry phases (96 atoms): 589 s on 8 vCPUs (Intel Xeon)."]}